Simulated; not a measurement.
{"formula": "Ag5Au4Al", "space_group": "P-1", "property": "orbital make-up of the electronic states", "method": {"name": "r²SCAN, with Löwdin's projections of the states", "program": "our DFT code", "known_error": "In our tests on 61 crystals, our DFT code and VASP agreed within 0.05 eV on a centre and 1 point on a share nine times in ten, but another choice of orbitals often changes a share by 10 to 60% of itself, and typically moves a centre by 0.1 eV, or by 0.3 for an early metal's d and 0.7 for a metal's p."}, "notes": ["Our DFT code projects the states on free atoms' orbitals, made orthogonal by Löwdin's method, and our own script averages over energy, so counts and shares are approximate.", "A shell's centre is the mean energy of the middle 80% of its filled states, over all its element's atoms, and its marks are the means around their 10% and 90% points. Its count includes its share of the bonds, so a formally empty shell has one too.", "Energies are from the Fermi level, and states are counted down to −12 eV, or −17 for Al 3p. A shell may have gaps between its marks, so its centre is a mean and needn't be a level. Weight in a distant band can pull a mark far out, and the centre too.", "Densities of states are of both spins, and are converged to about 5%, except beside narrow peaks and in dips. Those at the Fermi level are averaged over about 0.1 eV, so beside a steep edge they take in its tail.", "These states are calculated without spin–orbit coupling, which would split Au 5d."], "caution": "Some of these results are doubtful; see the notes after them.", "values": {"filled_shells": {"Ag 4d": {"electrons_per_atom": 9.9, "centre_eV": -4.83, "lower_mark_eV": -6.4, "upper_mark_eV": -3.2}, "Au 5d": {"electrons_per_atom": 9.7, "centre_eV": -4.61, "lower_mark_eV": -6.4, "upper_mark_eV": -2.9}, "Al 3p": {"electrons_per_atom": 2.6, "centre_eV": -3.96, "lower_mark_eV": -7.1, "upper_mark_eV": -0.5}}, "states_at_the_fermi_level_per_eV_per_atom": 0.26, "mean_states_per_eV_per_atom_in_ranges_from_the_fermi_level": {"−1.5 to 0 eV": 0.27, "−0.3 to 0 eV": 0.27, "0 to 0.3 eV": 0.26, "0 to 1.5 eV": 0.26}, "shares_at_the_fermi_level_percent": {"Al 3p": 19, "Au 5d": 12, "Ag 4d": 9, "the rest": 60}, "states_at_the_fermi_level_per_eV_per_atom_of_its_element": {"Ag 4d": 0.045, "Au 5d": 0.078, "Al 3p": 0.49}}, "structure": {"cell": {"a": 4.925, "b": 5.814, "c": 6.467, "alpha": 76.34, "beta": 75.29, "gamma": 76.64}, "sites": [["Ag", "1a", 0, 0, 0], ["Ag", "2i", 0.2067, 0.2947, 0.6046], ["Ag", "2i", 0.3953, 0.0935, 0.2058], ["Au", "2i", 0.192, 0.7846, 0.6151], ["Au", "2i", 0.3886, 0.5993, 0.1925], ["Al", "1c", 0, 0.5, 0]], "relaxed_in": "r²SCAN", "starting_structure": "a calculated one from the Alexandria database"}, "ground_state": {"method": "r²SCAN", "program": "our DFT code", "energy_above_hull_meV_per_atom": 33, "magnetic_order": "none"}, "notes_on_the_results": {"notes": ["Within 1.5 eV of the Fermi level the density of states, per eV and atom and averaged over about 0.1 eV, is highest (0.29) at −0.65 eV. Within 1.5 eV of the Fermi level it is lowest (0.24) at the upper end of that range.", "The rest of the states lies in shells that aren't named, such as most elements' outer s, or in no orbital, as between the atoms. At the Fermi level it is so large that the named shells are a poor description. Most metals' empty p shells aren't projected on, so their neighbours' counts and shares take in part of that weight."]}, "run_times": {"this_property": ["Our DFT code, r²SCAN single point with density of states (10 atoms, 336 k-points, 1,848-point k-mesh for the density of states): 71 s on 16 vCPUs (AMD EPYC)."]}}